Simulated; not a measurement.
{"formula": "BaAl2Se4", "space_group": "P4/nbm", "property": "surface energy and band edges", "of": {"face": "(1 1 0)", "termination": "half a plane of Ba, with Se at 1.00 Å beneath it as cut"}, "method": {"name": "r²SCAN+rVV10 on a slab, with HSE06 for the band edges that are marked so", "program": "dft", "known_error": "In our tests on ten faces, ionisation energies were on average 0.4 eV off in HSE06 and 0.8 in r²SCAN, and up to 1.1 and 1.7 too low (MgO), and seven faces' affinities 0.3 and 0.4 eV off on average, and up to 0.9 and 1.2; the surface energy is untested."}, "notes": ["The cut leaves half of one plane on each side, and a face that ends in a whole plane can have very different values.", "The cut breaks 11.4 Ba–Se (3.39 Å) bonds per nm², for the two new faces together.", "The slab is bare and stoichiometric. A learned potential (PET-OMat) chose its cut and starting positions, from which r²SCAN+rVV10 relaxed it, with its middle held. A reconstruction may have been missed.", "The remaining notes are on the crystal's structure and ground state.", "The gap in r²SCAN+rVV10 is typically 20 to 30% too narrow, by our tests."], "values": {"surface_energy_J_per_m2": 0.52, "ionisation_energy_eV": 4.34, "electron_affinity_eV": 0.86, "ionisation_energy_hse06_eV": 4.64, "electron_affinity_hse06_eV": 0.75, "gap_at_face_eV": 3.48, "tensile_surface_stress_averaged_over_directions_N_per_m": -0.1, "outer_atoms_move_out_from_slab_middle_A": {"Ba": -0.49}}, "structure": {"origin_choice": 2, "cell": {"a": 8.033, "c": 6.176}, "sites": [["Ba", "2a", 0.25, 0.25, 0], ["Al", "2c", 0.75, 0.25, 0], ["Al", "2d", 0.75, 0.25, 0.5], ["Se", "8m", 0.0884, 0.9116, 0.2503]], "relaxed_in": "r²SCAN+rVV10", "starting_structure": "a calculated one from the Open Quantum Materials Database", "slab": {"atoms": 84, "thickness_A": 17.0, "surface_cell": {"a": 11.36, "b": 12.35, "gamma": 90.0}}}, "ground_state": {"method": "r²SCAN+rVV10", "program": "dft", "energy_above_hull_meV_per_atom": 0, "magnetic_order": "none"}, "run_times": {"this_property": ["The learned potential PET-OMat, first guess at the structure, which DFT may not use (14 atoms): 10 s on 4 vCPUs (AMD EPYC).", "The learned potential PET-OMat, screening and relaxations of candidate slabs, 3 runs (at most 128 atoms): from 48 s (1 face) to 5.6 min (12 faces) on 16 vCPUs (AMD EPYC), summing to 8.2 min.", "r²SCAN+rVV10 relaxation in a fixed cell, 6 runs (cell with vacuum): from 18 s (28 atoms, 6 k-points, 4 steps) to 2.4 min (98 atoms, 3 k-points, 6 steps) on 16 vCPUs, summing to 6.3 min.", "r²SCAN+rVV10 single point, 8 runs (cell with vacuum): from 25 s (56 atoms, 2 k-points) to 2.0 min (98 atoms, 4 k-points) on 16 vCPUs (Intel Xeon), summing to 7.3 min.", "r²SCAN+rVV10 single point, 4 runs: from 7 s (14 atoms, 36 k-points) to 24 s (28 atoms, 20 k-points) on 4 vCPUs (Intel Xeon), summing to 58 s.", "r²SCAN+rVV10 single point with band energies, 3 runs (cell with vacuum): from 48 s (42 atoms, 12 k-points, bands at 20 k-points) to 1.9 min (98 atoms, 4 k-points, bands at 11 k-points) on 16 vCPUs, summing to 4.0 min.", "r²SCAN+rVV10 single point with band energies, 2 runs (14 atoms, bands at 1 k-point): 6 s (3×3×3 k-mesh) and 6 s (16 k-points) on 4 vCPUs (Intel Xeon).", "HSE06 single point with band energies (14 atoms, 3×3×3 k-mesh, bands at 2 k-points): 31 s on 16 vCPUs (Intel Xeon).", "HSE06 single point, 3 runs (cell with vacuum): from 48 s (28 atoms, 4 k-points) to 3.8 min (70 atoms, 2 k-points) on 16 vCPUs (Intel Xeon), summing to 7.3 min.", "Together these used 9.0 vCPU-hours.", "These runs were for 3 cuts of its faces together."]}}